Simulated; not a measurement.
{"formula": "Ga4SnO7", "space_group": "Pmn2_1", "property": "point defect", "of": {"defect": "N on O's site", "site": ["O", "4b", 0.2253, 0.3591, 0.1608]}, "method": {"name": "r²SCAN supercell at one k-point, searched from several starting structures in PBEsol, corrected for its size, and set against HSE06's band edges", "program": "VASP 6.6.1, with our DFT code for the band edges and the permittivity, and pydefect 0.10.1 for the correction", "known_error": "Twenty-four acceptors' levels were 0.26 eV from measured ones on average, and mostly too deep; formation energies were 0.5 eV off for Schottky and Frenkel pairs, nearly all in halides, and a like calculation of neutral oxygen vacancies was 0.8 eV off."}, "notes": ["Only the nearest neighbours are listed, so longer bonds may be left out.", "The remaining notes are on the crystal's structure and ground state.", "The gap in r²SCAN is typically 20 to 30% too narrow, by our tests."], "caution": "Some of these results are doubtful; see the notes after them.", "values": {"stable_charges": null, "transition_levels": null, "formation_energy_with_fermi_level_at_valence_band_top_eV": null, "formation_energy_with_fermi_level_in_mid_gap_eV": null}, "structure": {"cell": {"a": 12.953, "b": 5.329, "c": 5.065}, "sites": [["Ga", "4b", 0.1195, 0.1704, 0], ["Ga", "4b", 0.2441, 0.681, 0.0185], ["Sn", "2a", 0, 0.6689, 0.3467], ["O", "2a", 0, 0.329, 0.1061], ["O", "4b", 0.1188, 0.8344, 0.0965], ["O", "4b", 0.1425, 0.1784, 0.651], ["O", "4b", 0.2253, 0.3591, 0.1608]], "relaxed_in": "r²SCAN", "starting_structure": "a calculated one from the Alexandria database"}, "ground_state": {"method": "r²SCAN", "program": "our DFT code", "energy_above_hull_meV_per_atom": 95, "magnetic_order": "none"}, "notes_on_the_results": {"notes": ["Charges from +1 to −1 were calculated, in a supercell of 96 atoms whose images lie 10.7 Å apart. There, at one mean-value k-point, away from Γ, VASP relaxed ten defect structures with PBEsol, and then, with r²SCAN, the best at each charge that the defect held. A relaxation stops, often at its first step in the second functional, once it is predicted to gain under 4 meV more in the first or 8 meV in the second, and that gain is counted. One that runs out of steps may have up to 50 meV left. The size correction (after Kumagai and Oba) uses a static permittivity of 6.7 to 10.3 by axis. Of three sites it is on the one that is lowest at a charge of −1, by 0.40 and 0.54 eV in PBEsol. Its other charges were started only there, and on another site its levels may differ. Of the four sites that O has, only three were calculated.", "The band edges are HSE06's, by our DFT code, 3.9 eV apart. Aligned by the mean electrostatic potential, HSE06's valence-band top lies 0.45 eV below r²SCAN's, and its conduction-band bottom 0.35 eV above r²SCAN's, whose gap is 3.09 eV with the supercell's settings. These values leave out spin–orbit coupling, which hardly changes the ground state's gap. Unless it is said below, a deep level stays put while those edges move, so its depth changes by that edge's shift.", "The defect's levels aren't settled, since at a charge of +1 the whole cell rearranged. Started from the same rearrangement, the perfect supercell gains nothing that matters in PBEsol, so the rearrangement is the defect's own, and reaches too far for this cell.", "The study goes on without counting those runs of the defect, so none of the numbers below is settled. That leaves no calculated state at a charge of +1, though one there may be stable. It may lie far lower, so any formation energy below may be far too high, and any charge beyond those that were calculated is a guess. As the Fermi level rises through the gap, the defect's charge goes from 0 to −1. (0/−1) lies 1.17 eV above the valence-band top and 2.73 eV below the conduction-band bottom. A missing state could only deepen the acceptor level.", "At a charge of −1, it has 3 Ga at 1.85 Å, where O had 3 Ga at 1.88 Å. At a charge of 0, with one unpaired electron and 79% of the atoms' spin on one N, it has 3 Ga at 1.92 Å, where O had 3 Ga at 1.88 Å.", "Formation energy, not settled: 1.85 eV with the Fermi level in mid-gap (2.62 eV at the valence-band top and −0.10 eV at the conduction-band bottom), under the conditions of growth that favour the defect most, with chemical potentials, counted from the elements at 0 K, of −1.03 eV for N and −2.80 eV for O, in equilibrium with N₂ gas at 1000 K and 1 bar, elemental Sn and solid SnO₂ from the Materials Project. Where the energy is below zero, the defect would form until it had moved the Fermi level. These energies put the crystal 95 meV per atom above its competing phases of other formulas, so it is taken as level with them, which narrows the chemical potentials' range or fixes them.", "At a charge of 0 the defect can capture an electron from the conduction-band bottom, which frees 2.73 eV. Its luminescence isn't settled, since its levels aren't, so these numbers are only for information. The atoms then move, by 3.4 amu^½ Å in mass-weighted distance, and give 1.01 eV to phonons, so the emission peaks at 1.72 eV. Of that relaxation, 0.30 eV is the correction for the cell's size, mostly for the ions' polarisation beyond it. The motion and its forces are only those within the cell. By the forces that set off that motion, the phonons' mean energy is 53 meV, and so the Huang–Rhys factor is 19. That makes the band 0.55 eV wide at half its height in the cold, and 0.62 eV at 300 K. The two states' parabolas cross 0.73 eV up, which is the classical barrier to capture without light. Any error in HSE06's gap passes into these energies.", "At a charge of +1 at least one starting structure didn't settle, or rearranged the whole cell, and is left out.", "These further numbers aren't settled. A state at a charge of +1 isn't counted, since the whole cell rearranged. If it is counted, then by r²SCAN's own states, at +1, 0 and −1, (+1/0) lies 0.31 eV above the valence-band top."]}, "run_times": {"this_property": ["Our DFT code, r²SCAN single point (24 atoms, 36 k-points): 19 s on 4 vCPUs (AMD EPYC).", "Our DFT code, HSE06 single point with band energies (24 atoms, 18 k-points, bands at 1 k-point): 94 s on 16 vCPUs (AMD EPYC).", "Our DFT code, r²SCAN single point with band energies (24 atoms, 64 k-points, bands at 4 k-points): 26 s on 4 vCPUs (AMD EPYC).", "Our DFT code, r²SCAN DFPT Γ-point phonons, permittivity and Born charges with their ground state (24 atoms, 36 k-points, further k-points of its own for the field's response): 2.2 min on 16 vCPUs (AMD EPYC).", "pydefect, finite-size charge corrections, 12 runs: 2 to 3 s each on 4 vCPUs, summing to 27 s.", "Its runs, timed or not, include those on the perfect crystal, and any on an element, but not those behind its hull of competing phases."]}}